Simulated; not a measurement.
{"formula": "LaHfPd6", "space_group": "P4/mmm", "property": "orbital make-up of the electronic states", "method": {"name": "r²SCAN, with Löwdin's projections of the states", "program": "our DFT code", "known_error": "In our tests on 61 crystals, our DFT code and VASP agreed within 0.05 eV on a centre and 1 point on a share nine times in ten, but another choice of orbitals often changes a share by 10 to 60% of itself, and typically moves a centre by 0.1 eV, or by 0.3 for an early metal's d and 0.7 for a metal's p."}, "notes": ["Our DFT code projects the states on free atoms' orbitals, made orthogonal by Löwdin's method, and our own script averages over energy, so counts and shares are approximate.", "A shell's centre is the mean energy of the middle 80% of its filled states, over all its element's atoms, and its marks are the means around their 10% and 90% points. Its count includes its share of the bonds, so a formally empty shell has one too.", "Energies are from the Fermi level, and states are counted down to −12 eV, or −17 for La 5d and Hf 5d. A shell may have gaps between its marks, so its centre is a mean and needn't be a level. Weight in a distant band can pull a mark far out, and the centre too.", "Densities of states are of both spins, and are converged to about 5%, except beside narrow peaks and in dips. Those at the Fermi level are averaged over about 0.1 eV, so beside a steep edge they take in its tail.", "The d shell of La is wide enough to take in part of the neighbours' states, so its weight in the filled states and at the Fermi level can be too high.", "The f shell of La is empty in the free atom, so its count is mixed in from other states, and its weight in the filled states and at the Fermi level depends much on the projection.", "These states are calculated without spin–orbit coupling, which would split Hf 5d."], "caution": "Some of these results are doubtful; see the notes after them.", "values": {"filled_shells": {"La 5d": {"electrons_per_atom": 2.2, "centre_eV": -3.14, "lower_mark_eV": -5.0, "upper_mark_eV": -0.8}, "La 4f": {"electrons_per_atom": 0.3, "centre_eV": -2.76, "lower_mark_eV": -4.3, "upper_mark_eV": -1.0}, "Hf 5d": {"electrons_per_atom": 2.7, "centre_eV": -3.44, "lower_mark_eV": -5.2, "upper_mark_eV": -0.9}, "Pd 4d": {"electrons_per_atom": 9.3, "centre_eV": -3.18, "lower_mark_eV": -4.8, "upper_mark_eV": -1.5}}, "states_at_the_fermi_level_per_eV_per_atom": 0.19, "mean_states_per_eV_per_atom_in_ranges_from_the_fermi_level": {"−1.5 to 0 eV": 0.6, "−0.3 to 0 eV": 0.19, "0 to 0.3 eV": 0.16, "0 to 1.5 eV": 0.23}, "shares_at_the_fermi_level_percent": {"Hf 5d": 22, "La 5d": 15, "Pd 4d": 14, "La 4f": 2, "the rest": 47}, "states_at_the_fermi_level_per_eV_per_atom_of_its_element": {"La 5d": 0.23, "La 4f": 0.033, "Hf 5d": 0.34, "Pd 4d": 0.036}}, "structure": {"cell": {"a": 4.094, "c": 8.175}, "sites": [["La", "1a", 0, 0, 0], ["Hf", "1b", 0, 0, 0.5], ["Pd", "1c", 0.5, 0.5, 0], ["Pd", "1d", 0.5, 0.5, 0.5], ["Pd", "4i", 0, 0.5, 0.2681]], "relaxed_in": "r²SCAN", "starting_structure": "a calculated one from the Alexandria database"}, "ground_state": {"method": "r²SCAN", "program": "our DFT code", "energy_above_hull_meV_per_atom": 5, "magnetic_order": "none"}, "notes_on_the_results": {"notes": ["Within 1.5 eV of the Fermi level the density of states, per eV and atom and averaged over about 0.1 eV, is highest (1.23) at −1.05 eV. Within 1.5 eV of the Fermi level it is lowest (0.061) at +0.90 eV.", "The rest of the states lies in shells that aren't named, such as most elements' outer s, or in no orbital, as between the atoms. At the Fermi level it is so large that the named shells are a poor description. Most metals' empty p shells aren't projected on, so their neighbours' counts and shares take in part of that weight."]}, "run_times": {"this_property": ["Our DFT code, r²SCAN single point with density of states (8 atoms, 405 k-points, 2,048-point k-mesh for the density of states): 15 s on 16 vCPUs (AMD EPYC)."]}}